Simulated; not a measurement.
{"formula": "CsRb4H5", "space_group": "Immm", "property": "effective masses", "method": {"name": "r²SCAN+rVV10 without spin–orbit coupling or phonons, as the bare bands' conductivity masses, averaged over each edge's carriers at 300 K", "program": "The DFT code and BoltzTraP2 26.3.1", "known_error": "In our tests against HSE06 with spin–orbit coupling, r²SCAN's mean masses were 8% off for the electrons of 12 semiconductors and 13% off for the holes of nine, which were mostly too light."}, "notes": ["A carrier's mass is the harmonic mean over directions.", "The distance to the next band is the least at one k-point, among the states within 0.1 eV of the edge.", "Coordinates of k are in the reciprocal axes of the conventional cell.", "The remaining notes are on the crystal's structure and ground state.", "The gap in r²SCAN+rVV10 is typically 20 to 30% too narrow, by our tests."], "values": {"electron_mass_mₑ": 0.67, "electron_masses_by_direction_mₑ": {"along a": 0.44, "along b": 0.51, "along c": 3.5}, "electron_density_of_states_mass_mₑ": 1.1, "effective_density_of_conduction_states_at_300_K_per_cm3": 2.9e+19, "conduction_bottom_at": "zone-boundary point k = (0.5, 0.5, 0)", "distance_to_the_next_conduction_band_eV": 0.37, "hole_mass_mₑ": 1.1, "hole_masses_by_direction_mₑ": {"along b": 1.1, "along a": 1.1, "along c": 1.2}, "hole_density_of_states_mass_mₑ": 2.7, "effective_density_of_valence_states_at_300_K_per_cm3": 1.1e+20, "valence_top_at": "zone-boundary point k = (0, 0.5, 0.5)", "distance_to_the_next_valence_band_eV": 0.01}, "structure": {"cell": {"a": 4.243, "b": 6.037, "c": 21.309}, "sites": [["Cs", "2a", 0, 0, 0], ["Rb", "4i", 0, 0, 0.2026], ["Rb", "4i", 0, 0, 0.3986], ["H", "2d", 0.5, 0, 0.5], ["H", "4j", 0.5, 0, 0.1073], ["H", "4j", 0.5, 0, 0.3017]], "relaxed_in": "r²SCAN+rVV10", "starting_structure": "a calculated one from the Alexandria database"}, "ground_state": {"method": "r²SCAN+rVV10", "program": "dft", "energy_above_hull_meV_per_atom": 6, "magnetic_order": "none"}, "notes_on_the_results": {"notes": ["The valence band comes within 0.02 eV of its top at the zone-boundary point k = (0.5, 0.5, 0) too."]}, "run_times": {"this_property": ["r²SCAN+rVV10 single point with band energies (10 atoms, 36 k-points, bands at 48 k-points): 16 s on 4 vCPUs (Intel Xeon).", "r²SCAN+rVV10 single point with band energies, 5 runs (10 atoms, 36 k-points): from 5 s (bands at 97 k-points) to 9 s (bands at 320 k-points) on 16 vCPUs (Intel Xeon), summing to 35 s.", "BoltzTraP2, band interpolation and Boltzmann transport (10 atoms, 6 bands, 571 irreducible k-points): 27 s on 4 vCPUs (AMD EPYC).", "Together these used 12 vCPU-minutes."]}}